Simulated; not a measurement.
{"formula": "Ho(NO3)3", "space_group": "P2_1/c", "property": "electric field gradients and quadrupole couplings", "method": {"name": "r²SCAN+rVV10", "program": "our DFT code", "known_error": "In our tests on 74 crystals, 83 quadrupole couplings of various elements lay typically 10% from the measured ones, and within 25% four times in five, though small ones can be far off."}, "notes": ["The gradients are for atoms at rest. Vzz is the tensor's principal value of largest size. A coupling is the size of eQVzz/h, for the isotope's tabulated quadrupole moment Q (Stone, IAEA, INDC(NDS)-0833, 2021). A site's number counts its element's sites in the structure's order.", "Any hyperfine field from the 4f moments of Ho is left out.", "The remaining notes are on the crystal's structure and ground state.", "Ho is calculated as trivalent, with its 4f electrons held in the core, so their moment and levels are left out. Its PAW file is pslibrary's, regenerated with an added f projector that was set by agreement with VASP.", "The gap in r²SCAN+rVV10 is usually too narrow, but the 4f levels that are left out, above all Pr's and Tb's, can really lie inside a wide gap, and make the real one narrower still."], "caution": "Some of these results are doubtful; see the notes after them.", "values": {"sites": {"Ho": {"Vzz_1e21_V_per_m2": null}, "N1": {"Vzz_1e21_V_per_m2": -0.58, "asymmetry": 0.98, "isotope": "14N", "quadrupole_coupling_size_MHz": 0.286, "highest_NQR_line_MHz": 0.284}, "N2": {"Vzz_1e21_V_per_m2": 0.73, "asymmetry": 0.88, "Vzz_axis": "at 13° to its shortest bond (to O)", "isotope": "14N", "quadrupole_coupling_size_MHz": 0.361, "highest_NQR_line_MHz": 0.351}, "N3": {"Vzz_1e21_V_per_m2": 0.9, "asymmetry": 0.4, "Vzz_axis": "towards a neighbouring O", "isotope": "14N", "quadrupole_coupling_size_MHz": 0.446, "highest_NQR_line_MHz": 0.379}, "O1": {"Vzz_1e21_V_per_m2": 21.0, "asymmetry": 0.69, "isotope": "17O", "quadrupole_coupling_size_MHz": 13.0, "highest_NQR_line_MHz": 3.62}, "O2": {"Vzz_1e21_V_per_m2": 21.3, "asymmetry": 0.66, "isotope": "17O", "quadrupole_coupling_size_MHz": 13.2, "highest_NQR_line_MHz": 3.68}, "O3": {"Vzz_1e21_V_per_m2": 21.1, "asymmetry": 0.77, "isotope": "17O", "quadrupole_coupling_size_MHz": 13.1, "highest_NQR_line_MHz": 3.6}, "O4": {"Vzz_1e21_V_per_m2": 21.0, "asymmetry": 0.7, "isotope": "17O", "quadrupole_coupling_size_MHz": 13.0, "highest_NQR_line_MHz": 3.61}, "O5": {"Vzz_1e21_V_per_m2": 21.6, "asymmetry": 0.3, "isotope": "17O", "quadrupole_coupling_size_MHz": 13.3, "highest_NQR_line_MHz": 3.93}, "O6": {"Vzz_1e21_V_per_m2": 21.7, "asymmetry": 0.78, "isotope": "17O", "quadrupole_coupling_size_MHz": 13.4, "highest_NQR_line_MHz": 3.69}, "O7": {"Vzz_1e21_V_per_m2": 20.7, "asymmetry": 0.73, "isotope": "17O", "quadrupole_coupling_size_MHz": 12.8, "highest_NQR_line_MHz": 3.54}, "O8": {"Vzz_1e21_V_per_m2": 20.4, "asymmetry": 0.76, "isotope": "17O", "quadrupole_coupling_size_MHz": 12.7, "highest_NQR_line_MHz": 3.48}, "O9": {"Vzz_1e21_V_per_m2": 19.5, "asymmetry": 0.95, "isotope": "17O", "quadrupole_coupling_size_MHz": 12.1, "highest_NQR_line_MHz": 3.22}}}, "structure": {"cell": {"a": 10.841, "b": 6.059, "c": 9.498, "beta": 92.99}, "sites": [["Ho", "4e", 0.2373, 0.1787, 0.211], ["N", "4e", 0.0084, 0.1115, 0.6725], ["N", "4e", 0.2886, 0.73, 0.1952], ["N", "4e", 0.3841, 0.215, 0.9694], ["O", "4e", 0.0484, 0.2618, 0.0811], ["O", "4e", 0.0793, 0.0688, 0.7785], ["O", "4e", 0.0969, 0.5333, 0.8414], ["O", "4e", 0.2212, 0.6771, 0.6011], ["O", "4e", 0.2649, 0.232, 0.9557], ["O", "4e", 0.314, 0.5308, 0.1875], ["O", "4e", 0.3313, 0.6559, 0.7959], ["O", "4e", 0.4276, 0.1538, 0.0863], ["O", "4e", 0.4442, 0.2388, 0.3683]], "relaxed_in": "r²SCAN+rVV10", "starting_structure": "a calculated one from the Materials Project"}, "ground_state": {"method": "r²SCAN+rVV10", "program": "our DFT code", "energy_above_hull_meV_per_atom": 0, "magnetic_order_without_4f_moments": "none"}, "notes_on_the_results": {"notes": ["In 10²¹ V/m², Vzz comes out as −7.56 (asymmetry 0.56) at Ho. That isn't given as a value, since the 4f electrons are frozen as a round shell, which leaves out their own gradient.", "By Löwdin's projections, N1's p orbital along the axis of Vzz holds 1.15 electrons, and the two across it 0.98 each on average; N2's p orbital along the axis of Vzz holds 0.99 electrons, and the two across it 1.06 each on average; N3's p orbital along the axis of Vzz holds 0.98 electrons, and the two across it 1.07 each on average. These counts move charge from anions to cations, so they compare only between sites with like neighbours, and to about 0.03 electron. In our tests an imbalance of under 0.2 electron followed the gradient poorly.", "Where the asymmetry is near 1, Vzz's sign and axis say little."]}, "run_times": {"this_property": ["Our DFT code, r²SCAN+rVV10 single point with electric field gradients (52 atoms, 72 k-points): 35 s on 16 vCPUs (AMD EPYC).", "Our DFT code, r²SCAN+rVV10 single point (52 atoms, 72 k-points): 53 s on 16 vCPUs (AMD EPYC).", "Together these used 23 vCPU-minutes."]}}